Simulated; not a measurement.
{"formula": "TiMo", "space_group": "Cmmm", "property": "Bader charges", "method": {"name": "r²SCAN, with Bader's analysis of the density", "program": "our DFT code", "known_error": "In our tests on over 100 crystals, our DFT code's and VASP's mean charges of an element differed by 0.01 e in the median, and by about 0.3 e at most, in perchlorates, where our DFT code's match a calculation with all the electrons."}, "notes": ["Sites are numbered by element in the order of the structure's list, and are given only where an element's atoms differ by 0.05 e or more.", "A Bader charge is not an oxidation state: in a salt it's usually smaller, and in an alloy it also counts how the atoms share the space.", "Our own script averages the atoms' charges, and gives any maximum of the density on a bond between two like atoms of a non-metal or metalloid to those atoms.", "Electrons between the atoms, as in an electride, count as an atom's unless the density has a maximum there.", "The remaining notes are on the crystal's structure and ground state.", "r²SCAN can give a metal moments that are too large, or that the real one lacks, and can choose the wrong order."], "caution": "The crystal's structure or ground state is in some doubt; see the notes after the results.", "structure": {"cell": {"a": 4.446, "b": 16.172, "c": 4.449}, "sites": [["Ti", "2a", 0, 0, 0], ["Ti", "4i", 0, 0.3973, 0], ["Ti", "4j", 0, 0.1029, 0.5], ["Mo", "2c", 0.5, 0, 0.5], ["Mo", "4i", 0, 0.2038, 0], ["Mo", "4j", 0, 0.2955, 0.5]], "relaxed_in": "r²SCAN", "starting_structure": "a calculated one from the Open Quantum Materials Database"}, "values": {"mean_charges_e": {"Ti": 0.92, "Mo": -0.92}, "charges_of_unlike_sites_e": {"Ti1": 0.66, "Ti2": 0.98, "Ti3": 0.98, "Mo1": -1.97, "Mo2": -0.76, "Mo3": -0.54}, "mean_basin_volumes_Å3": {"Ti": 11.8, "Mo": 20.2}}, "ground_state": {"method": "r²SCAN", "program": "our DFT code", "energy_above_hull_meV_per_atom": 44, "magnetic_order": "ferromagnetic", "kind_of_order_is_decided_in_this_method": false}, "notes_on_the_results": {"notes": ["The remaining notes are on the crystal's structure and ground state.", "Another structure of this formula, one from Alexandria in space group Imma, lies 37 meV per atom below the crystal.", "The magnetic order is undecided, since the lowest states are too close to rank with confidence."]}, "run_times": {"this_property": ["Our DFT code, r²SCAN single point with Bader charges (10 atoms, 576 k-points, spin-polarised): 48 s on 16 vCPUs (Intel Xeon)."]}}